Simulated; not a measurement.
{"formula": "K2Sn2Se5", "space_group": "C2/c", "property": "Bader charges", "method": {"name": "r²SCAN+rVV10, with Bader's analysis of the density", "program": "our DFT code", "known_error": "In our tests on over 100 crystals, our DFT code's and VASP's mean charges of an element differed by 0.01 e in the median, and by about 0.3 e at most, in perchlorates, where our DFT code's match a calculation with all the electrons."}, "notes": ["Sites are numbered by element in the order of the structure's list, and are given only where an element's atoms differ by 0.05 e or more.", "A Bader charge is not an oxidation state: in a salt it's usually smaller, and in an alloy it also counts how the atoms share the space.", "Our own script averages the atoms' charges, and gives any maximum of the density on a bond between two like atoms of a non-metal or metalloid to those atoms.", "The values leave out spin–orbit coupling.", "The remaining notes are on the crystal's structure and ground state.", "The gap in r²SCAN+rVV10 is typically 20 to 30% too narrow, by our tests."], "structure": {"cell": {"a": 11.564, "b": 8.068, "c": 12.033, "beta": 108.19}, "sites": [["K", "8f", 0.2331, 0.1656, 0.3193], ["Sn", "8f", 0.0946, 0.3453, 0.941], ["Se", "4e", 0, 0.8282, 0.25], ["Se", "8f", 0.0205, 0.3622, 0.1219], ["Se", "8f", 0.1948, 0.042, 0.0394]], "relaxed_in": "r²SCAN+rVV10", "starting_structure": "a calculated one from the Materials Project"}, "values": {"mean_charges_e": {"K": 0.82, "Sn": 1.29, "Se": -0.85}, "charges_of_unlike_sites_e": {"Se1": -0.79, "Se2": -0.84, "Se3": -0.88}, "mean_basin_volumes_Å3": {"K": 21.9, "Sn": 19.3, "Se": 36.9}}, "ground_state": {"method": "r²SCAN+rVV10", "program": "our DFT code", "energy_above_hull_meV_per_atom": 0, "magnetic_order": "none"}, "run_times": {"this_property": ["Our DFT code, r²SCAN+rVV10 single point with Bader charges (18 atoms, 72 k-points): 18 s on 16 vCPUs (AMD EPYC)."]}}